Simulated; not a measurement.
{"formula": "MgZn4Ga2", "space_group": "P-1", "property": "Bader charges", "method": {"name": "r²SCAN, with Bader's analysis of the density", "program": "our DFT code", "known_error": "In our tests on over 100 crystals, our DFT code's and VASP's mean charges of an element differed by 0.01 e in the median, and by about 0.3 e at most, in perchlorates, where our DFT code's match a calculation with all the electrons."}, "notes": ["Sites are numbered by element in the order of the structure's list, and are given only where an element's atoms differ by 0.05 e or more.", "A Bader charge is not an oxidation state: in a salt it's usually smaller, and in an alloy it also counts how the atoms share the space.", "Our own script averages the atoms' charges, and gives any maximum of the density on a bond between two like atoms of a non-metal or metalloid to those atoms.", "Electrons between the atoms, as in an electride, count as an atom's unless the density has a maximum there."], "values": {"mean_charges_e": {"Mg": 1.55, "Zn": -0.08, "Ga": -0.61}, "charges_of_unlike_sites_e": {"Zn1": -0.05, "Zn2": -0.12}, "mean_basin_volumes_Å3": {"Mg": 6.8, "Zn": 15.7, "Ga": 22.8}}, "structure": {"cell": {"a": 3.871, "b": 4.564, "c": 7.132, "alpha": 90.21, "beta": 90.93, "gamma": 65.82}, "sites": [["Mg", "1a", 0, 0, 0], ["Zn", "2i", 0.1415, 0.7136, 0.4378], ["Zn", "2i", 0.4264, 0.1367, 0.3129], ["Ga", "2i", 0.295, 0.4363, 0.816]], "relaxed_in": "r²SCAN", "starting_structure": "a calculated one from the Alexandria database"}, "ground_state": {"method": "r²SCAN", "program": "our DFT code", "energy_above_hull_meV_per_atom": 73, "magnetic_order": "none"}, "run_times": {"this_property": ["Our DFT code, r²SCAN single point with Bader charges (7 atoms, 858 k-points): 20 s on 16 vCPUs (AMD EPYC)."]}}